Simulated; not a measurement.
{"formula": "BiRhTe", "space_group": "Pmn2_1", "property": "band gap", "method": {"name": "HSE06, without phonons or spin–orbit coupling, but for the values that name the coupling", "program": "dft", "known_error": "In our tests HSE06 closed several narrow gaps, of up to 0.3 eV, and an optical one of 0.75 eV. A zero can also be false where the real crystal has a lower symmetry."}, "notes": ["The calculation keeps the crystal's symmetry, so it could miss a gap that needs orbitals or charges to order, or atoms to pair."], "structure": {"cell": {"a": 4.072, "b": 5.495, "c": 6.571}, "sites": [["Bi", "2a", 0, 0.0242, 0], ["Rh", "2a", 0, 0.2626, 0.3609], ["Te", "2a", 0, 0.4606, 0.727]], "relaxed_in": "r²SCAN", "starting_structure": "a calculated one from the Alexandria database"}, "values": {"band_gap_eV": 0.0, "band_gap_with_spin_orbit_eV": 0.0}, "ground_state": {"method": "r²SCAN", "program": "dft", "energy_above_hull_meV_per_atom": 0, "band_gap_eV": 0.0, "band_gap_with_spin_orbit_eV": 0.0, "magnetic_order": "none"}, "notes_on_the_results": {"notes": ["When HSE06 is made self-consistent with spin–orbit coupling, there is still no gap."]}, "run_times": {"this_property": ["HSE06 single point with band energies (6 atoms, 96 k-points, bands at 5 k-points): 84 s on 16 vCPUs (AMD EPYC).", "HSE06 single point (6 atoms, 96 k-points): 42 s on 16 vCPUs (AMD EPYC).", "r²SCAN+SOC single point with band energies (6 atoms, 200 k-points, with a search for the band edges over many further k-points): 16 s on 16 vCPUs (AMD EPYC).", "HSE06+SOC single point with band energies (6 atoms, 96 k-points, bands at 3 k-points): 8.8 min on 16 vCPUs (AMD EPYC).", "Together these used 3.0 vCPU-hours."]}}